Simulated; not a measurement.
{"formula": "Ta2CrAl3", "space_group": "R-3m", "property": "electric field gradients and quadrupole couplings", "method": {"name": "r²SCAN", "program": "dft", "known_error": "In our tests on 74 crystals, none a known magnet or with a U, 83 quadrupole couplings lay typically 10% from the measured ones, but small ones can be far off, and in four salts with nearly degenerate d orbitals Fe's Mössbauer splittings were mostly 1.6 to 3 times too large."}, "notes": ["The gradients are for atoms at rest. Vzz is the tensor's principal value of largest size. A coupling is the size of eQVzz/h, for the isotope's tabulated quadrupole moment Q (Stone, IAEA, INDC(NDS)-0833, 2021).", "Spin–orbit coupling is left out, which can move the gradients at and beside Ta. In our tests it moved some heavy elements' by next to nothing, and Bi's in Bi₂Se₃ by over half.", "The remaining notes are on the crystal's structure and ground state.", "r²SCAN puts the magnetic metals Cr, Fe and Co too low in energy beside many of their compounds, so one that has been made can seem unstable, most of all where that element is among its competing phases.", "r²SCAN can give a metal moments that are too large, or that the real one lacks, and can choose the wrong order."], "caution": "Some of these results are doubtful; see the notes after them.", "values": {"sites": {"Ta": {"Vzz_1e21_V_per_m2": 6.3, "asymmetry": 0.01, "isotope": "181Ta", "quadrupole_coupling_size_MHz": 483, "highest_NQR_line_MHz": 104}, "Cr": {"Vzz_1e21_V_per_m2": 0.88, "asymmetry": 0.71, "isotope": "53Cr", "quadrupole_coupling_size_MHz": 3.18, "highest_NQR_line_MHz": 1.72}, "Al": {"Vzz_1e21_V_per_m2": -2.04, "asymmetry": 0.12, "Vzz_axis": "towards a neighbouring Cr", "isotope": "27Al", "quadrupole_coupling_size_MHz": 7.22, "highest_NQR_line_MHz": 2.16}}}, "structure": {"cell": {"a": 5.113, "c": 12.274}, "sites": [["Ta", "6c", 0, 0, 0.3757], ["Cr", "3a", 0, 0, 0], ["Al", "9d", 0.5, 0, 0.5]], "relaxed_in": "r²SCAN", "starting_structure": "a calculated one from the Alexandria database"}, "ground_state": {"method": "r²SCAN", "program": "dft", "energy_above_hull_meV_per_atom": 28, "magnetic_order": "antiferromagnetic"}, "notes_on_the_results": {"notes": ["Among the atoms of Al, Vzz lies along 3 different directions.", "By Löwdin's projections, Al's p orbital along the axis of Vzz holds 0.92 electrons, and the two across it 0.78 each on average. These counts move charge from anions to cations, so they compare only between sites with like neighbours, and to about 0.03 electron. In our tests an imbalance of under 0.2 electron followed the gradient poorly.", "At Ta and Cr, a coarser mesh of k-points may change the gradient by up to a quarter, or by 0.04 × 10²¹ V/m² where it is small.", "The gradients are those of the magnetic state, whose order, uneven filling of the orbitals or slight distortion can give a site a gradient or an asymmetry that the structure's symmetry forbids. Where it makes a site's atoms differ, the largest is given. Vzz runs from −2.04 to −1.86 at Al. An NQR line leaves out the hyperfine field of that order, which would split it."]}, "run_times": {"this_property": ["r²SCAN single point with electric field gradients, 2 runs (12 atoms, spin-polarised): 15 s (480 k-points) and 35 s (1,040 k-points) on 16 vCPUs (AMD EPYC).", "r²SCAN single point (12 atoms, 480 k-points, spin-polarised): 28 s on 16 vCPUs (AMD EPYC).", "Together these used 21 vCPU-minutes."]}}